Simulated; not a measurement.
{"formula": "GdScS3", "space_group": "Pnma", "property": "band gap and magnetic moments under pressure", "method": {"name": "r²SCAN, from cells of slightly less and more volume with the shape and atoms relaxed, at 0 K", "program": "dft", "known_error": "In our tests of r²SCAN on nine mostly stiff crystals without moments, the gap's dE/d ln V was on average 1.0 eV from the measured one and its dE/dP 7 meV per GPa, though a soft crystal's error per GPa can be many times that, and those tests say nothing of a magnet's slopes."}, "notes": ["The remaining notes are on the crystal's structure and ground state.", "The gap in r²SCAN is typically 20 to 30% too narrow, by our tests.", "r²SCAN can choose the wrong magnetic order, or give one to a crystal that really has none."], "caution": "Some of these results are doubtful; see the notes after them.", "values": {"gap_slope_with_pressure_meV_per_GPa": -8.8, "gap_slope_with_log_volume_eV": 0.69, "least_direct_gap_slope_with_log_volume_eV": 0.69, "log_moment_slope_with_log_volume": 0.01, "hydrostatic_bulk_modulus_GPa": 78.3}, "structure": {"cell": {"a": 7.055, "b": 9.525, "c": 6.418}, "sites": [["Gd", "4c", 0.0993, 0.25, 0.4611], ["Sc", "4a", 0, 0, 0], ["S", "4c", 0.4549, 0.25, 0.6396], ["S", "8d", 0.1855, 0.5681, 0.6769]], "relaxed_in": "r²SCAN", "starting_structure": "a measured one from the Crystallography Open Database"}, "ground_state": {"method": "r²SCAN", "program": "dft", "energy_above_hull_meV_per_atom": 0, "band_gap_eV": 2.09, "magnetic_order": "antiferromagnetic", "kind_of_order_is_decided_in_this_method": false}, "notes_on_the_results": {"notes": ["With 2% less and more volume (steps of 0.02 in ln V), and the shape and atoms relaxed, in the same magnetic order, the pressure changes by +1.63 and −1.50 GPa, which is a bulk modulus of 78.3 GPa. Each 1% of volume changes a by 0.16%, b by 0.42% and c by 0.42%.", "The r²SCAN gap changes by −16 meV when squeezed and by +11 meV when stretched, so dE/d ln V is 0.69 eV and dE/dP is −8.8 meV per GPa.", "The gap stays direct, so the least direct gap has nearly the same slope.", "The integral of the spin density's size, which is 1.43 μB per atom, changes by −0.03% when squeezed and by +0.03% when stretched, so d ln m/d ln V is 0.01.", "A slope of under 1 eV in the volume is within the method's error, so even its sign is unsure.", "The remaining notes are on the crystal's structure and ground state.", "The magnetic order is undecided, since the lowest states are too close to rank with confidence.", "The gap depends on the order: in r²SCAN and on the same k-points, another state, with a net moment of 3.5 μB per formula unit, has a gap that is 0.07 eV narrower."]}, "run_times": {"this_property": ["r²SCAN relaxation in a fixed cell, 8 runs (20 atoms, 96 k-points, spin-polarised): from 47 s (2 steps) to 2.2 min (3 steps) on 16 vCPUs, summing to 11 min.", "r²SCAN single point with band energies, 3 runs (20 atoms, 96 k-points, bands at 52 k-points, spin-polarised): 52 to 62 s each on 16 vCPUs (AMD EPYC), summing to 2.9 min.", "Together these used 3.6 vCPU-hours."]}}